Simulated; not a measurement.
{"formula": "C8H12N2O3", "space_group": "P-1", "property": "band gap", "method": {"name": "HSE06, without phonons or spin–orbit coupling, but for the values that name the coupling", "program": "dft", "known_error": "In our tests on crystals of molecules or rare-gas atoms, HSE06's gap was 2 to 4.6 eV narrower than our G₀W₀'s and 3.8 narrower than one measured band gap, though 0.3 above one edge of absorption."}, "notes": ["HSE06's band edges were sought on its k-mesh, at points where the ground state's bands lie at or near their edges, and where its own levels pointed to a narrower gap. So a place that symmetry doesn't fix is usually taken from those bands, and is only rough.", "Coordinates of k are in the reciprocal axes of the conventional cell."], "structure": {"cell": {"a": 6.789, "b": 7.317, "c": 9.079, "alpha": 97.39, "beta": 93.5, "gamma": 109.06}, "sites": [["C", "2i", 0.1579, 0.2666, 0.0463], ["C", "2i", 0.1972, 0.4411, 0.1414], ["C", "2i", 0.1909, 0.2679, 0.8972], ["C", "2i", 0.2832, 0.8506, 0.3081], ["C", "2i", 0.2723, 0.6164, 0.0858], ["C", "2i", 0.2616, 0.4431, 0.8421], ["C", "2i", 0.3242, 0.0633, 0.3576], ["C", "2i", 0.2928, 0.4536, 0.6827], ["H", "2i", 0.101, 0.1304, 0.0903], ["H", "2i", 0.1633, 0.8192, 0.5703], ["H", "2i", 0.1705, 0.4447, 0.2574], ["H", "2i", 0.1633, 0.1344, 0.8193], ["H", "2i", 0.1726, 0.087, 0.3552], ["H", "2i", 0.2142, 0.8311, 0.7416], ["H", "2i", 0.1992, 0.5312, 0.6336], ["H", "2i", 0.2449, 0.3053, 0.6214], ["H", "2i", 0.3965, 0.1038, 0.4728], ["H", "2i", 0.3797, 0.91, 0.1017], ["H", "2i", 0.4226, 0.1539, 0.2861], ["H", "2i", 0.4567, 0.5304, 0.6697], ["O", "2i", 0.1352, 0.8735, 0.6675], ["O", "2i", 0.2151, 0.7263, 0.3885], ["O", "2i", 0.3705, 0.7833, 0.8888], ["N", "2i", 0.3029, 0.615, 0.9373], ["N", "2i", 0.3213, 0.8022, 0.1642]], "relaxed_in": "r²SCAN+rVV10", "starting_structure": "a measured one from the Crystallography Open Database"}, "values": {"band_gap_eV": 4.11, "gap_type": "indirect", "valence_top_at": "zone-boundary point k = (0, 0.5, 0)", "conduction_bottom_at": "zone-boundary point k = (0.5, −0.5, 0.5)", "least_direct_gap_eV": 4.23, "least_direct_gap_at": "near k = (0.2, 0.38, 0.07)", "band_gap_with_spin_orbit_eV": 4.11}, "ground_state": {"method": "r²SCAN+rVV10", "program": "dft", "energy_above_hull_meV_per_atom": 200, "band_gap_eV": 3.26, "magnetic_order": "none"}, "notes_on_the_results": {"notes": ["Spin–orbit coupling doesn't change the gap in r²SCAN on this structure, and so is taken not to change HSE06's.", "The remaining notes are on the crystal's structure and ground state.", "Its volume ends 9% smaller and its cell's b ends 7% shorter than in the measured structure from which it began. The calculation leaves out thermal and zero-point expansion."]}, "run_times": {"this_property": ["HSE06 single point with band energies (50 atoms, 18 k-points, bands at 7 k-points): 23 s on 16 vCPUs (AMD EPYC).", "r²SCAN single point, 2 runs (50 atoms): 6 s (30 k-points) and 17 s (100 k-points) on 16 vCPUs (AMD EPYC).", "r²SCAN single point with band energies, 3 runs (50 atoms, 30 k-points): from 11 s (bands at 15 k-points) to 20 s (bands at 113 k-points) on 16 vCPUs (AMD EPYC), summing to 43 s.", "r²SCAN+SOC single point with band energies (50 atoms, 30 k-points, with a search for the band edges over many further k-points): 18 s on 16 vCPUs (AMD EPYC).", "Together these used 29 vCPU-minutes.", "Of these, the runs added for a study of the band edges with spin–orbit coupling (methods run: r²SCAN, r²SCAN+SOC) used 22 vCPU-minutes.", "A calculation may also rest on runs that weren't added for it."]}}